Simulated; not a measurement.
{"formula": "BaGeRuO6", "space_group": "P312", "property": "electronic permittivity and Born charges", "method": {"name": "HSE06 perturbation theory, with the ions held, on the structure from r²SCAN, in its magnetic order and averaged over that order's domains", "program": "dft", "known_error": "In our tests of HSE06 on 15 magnetic insulators, beside four in which it gave no value or didn't finish, the electronic permittivity was typically 6% from the measured one, and no crystal's mean error was much over 10%, except in two compounds of Eu, whose values were 20 and 51% too high, but no tested crystal had a moment on a 4d or 5d metal."}, "notes": ["The indices and the reflectance, at normal incidence, hold well below the gap and above the vibrations, and the polarisability is by Clausius and Mossotti's relation. A single permittivity is a mean over directions, and the single index and the reflectance follow from the mean electronic permittivity. The principal indices are listed lowest first, and the birefringence is their spread.", "Tensors have x along a and y in the plane of a and b, and a Born tensor is that of the atom at its site's listed position, with a row for each direction of the field.", "The structure's stability wasn't tested in HSE06.", "The remaining notes are on the crystal's structure and ground state.", "r²SCAN can choose the wrong magnetic order, or give one to a crystal that really has none."], "caution": "Some of these results are doubtful; see the notes after them.", "values": {"electronic_permittivity": 4.58, "refractive_index": 2.14, "principal_refractive_indices": [1.885, 2.257, 2.257], "birefringence": 0.371, "reflectance_below_the_gap": 0.132, "electronic_polarisability_Å3_per_formula_unit": 16.8, "electronic_permittivity_tensor": [[5.09, 0, 0], [0, 5.09, 0], [0, 0, 3.55]], "born_charges_e": [{"site": "Ba", "mean": 3.02, "tensor": [[2.55, 0, 0], [0, 2.55, 0], [0, 0, 3.95]]}, {"site": "Ge", "mean": 4.21, "tensor": [[5.83, 0, 0], [0, 5.83, 0], [0, 0, 0.95]]}, {"site": "Ru", "mean": 5.16, "tensor": [[5.92, 0, 0], [0, 5.92, 0], [0, 0, 3.65]]}, {"site": "O", "mean": -2.06, "tensor": [[-3.16, -0.58, 0.81], [-0.45, -1.61, -0.03], [0.69, -0.21, -1.43]]}]}, "structure": {"cell": {"a": 5.11, "c": 5.733}, "sites": [["Ba", "1a", 0, 0, 0], ["Ge", "1d", "1/3", "2/3", 0.5], ["Ru", "1f", "2/3", "1/3", 0.5], ["O", "6l", 0.0019, 0.3973, 0.311]], "relaxed_in": "r²SCAN", "starting_structure": "a calculated one from the Alexandria database"}, "ground_state": {"method": "r²SCAN", "program": "dft", "energy_above_hull_meV_per_atom": 55, "magnetic_order": "antiferromagnetic"}, "notes_on_the_results": {"notes": ["Where the gap without exact exchange is narrow or closed, as it is here, HSE06's electronic permittivity can be far off.", "The remaining notes are on the crystal's structure and ground state.", "In a separate calculation of its elastic constants at 0 K, a strain lowered the structure's energy, so it came out mechanically unstable. These values are for it undistorted.", "In its magnetic order, a distortion strains the crystal by up to 2.9% and shifts atoms by up to 0.07 Å, which is averaged out in the structure that is given.", "Without a U, the gap in r²SCAN of a compound with moments on an open d shell can be several times too narrow.", "The ground state leaves out spin–orbit coupling, which is strong on Ru, and can change or remove the moments, and with them the order and any gap."]}, "run_times": {"this_property": ["HSE06 single point (18 atoms, 36 k-points, spin-polarised): 52 s on 16 vCPUs (Intel Xeon).", "HSE06 DFPT permittivity and Born charges with their ground state (18 atoms, 36 k-points, further k-points of its own for the field's response, spin-polarised): 9.2 min on 32 vCPUs (Intel Xeon).", "Together these used 5.1 vCPU-hours."]}}